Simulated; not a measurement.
{"formula": "TaVGaC", "space_group": "P6_3mc", "property": "relaxed structure and formation energy", "method": {"name": "r²SCAN", "program": "dft", "known_error": "On magnetic metals in our tests, it missed measured formation enthalpies by 0.08 eV per atom and volumes by 2% on average. Its competing phases and elements may have used any of our builds. Put on one zero, their energies agreed within 0.13 meV per atom in nine of ten, but about one magnetic run in fifty ended in another state."}, "notes": ["A learned potential took the relaxation's first steps, and DFT finished it. No distortion of lower symmetry was looked for, except any that an order of spins or orbitals brings, so the crystal may be unstable against one.", "The values with spin–orbit coupling rest on a further run, with no atom moved and the spins started along c. All the others leave it out.", "The hull is built from a list of measured and predicted phases of these elements, in the same method. Most of those were relaxed by a learned potential and then loosely by DFT, which in a few left the potential's cell as it was.", "In our tests the cohesive energies of 22 transition metals missed by 0.4 eV per atom on average, and a compound carries its elements' errors in proportion.", "The states at the Fermi level are averaged over about 0.1 eV.", "The formation energy is relative to bcc Ta, bcc V, α-Ga and graphite.", "Our list of phases has no other structure of this formula, so none was compared."], "caution": "Some of these results are doubtful; see the notes after them.", "structure": {"cell": {"a": 3.029, "c": 13.14}, "sites": [["Ta", "2b", "1/3", "2/3", 0], ["V", "2b", "1/3", "2/3", 0.3235], ["Ga", "2b", "1/3", "2/3", 0.6682], ["C", "2a", 0, 0, 0.4022]], "relaxed_in": "r²SCAN", "before_relaxation": {"source": "a calculated one from the Open Quantum Materials Database", "space_group": "P6_3mc", "cell": {"a": 3.048, "c": 13.191}, "sites": [["Ta", "2b", "1/3", "2/3", 0], ["V", "2b", "1/3", "2/3", 0.3251], ["Ga", "2b", "1/3", "2/3", 0.6695], ["C", "2a", 0, 0, 0.4035]]}}, "values": {"formation_energy_eV_per_atom": -0.564, "energy_above_hull_meV_per_atom": 20, "cohesive_energy_eV_per_atom": 6.33, "band_gap_eV": 0.0, "states_at_fermi_level_per_eV_per_atom": 0.45, "unenhanced_sommerfeld_coefficient_mJ_per_K2_per_mol_of_atoms": 1.05, "density_g_per_cm3": 9.98, "volume_Å3_per_atom": 13.05, "magnetic_order": "ferromagnetic", "kind_of_order_is_decided_in_this_method": false, "net_moment_μB_per_formula_unit": 0.32, "formation_energy_with_spin_orbit_eV_per_atom": -0.565, "band_gap_with_spin_orbit_eV": 0.0, "dimensions_of_bonding": 3, "is_polar": true, "nearest_neighbours_Å": {"V–C": 2.03, "Ta–C": 2.17, "V–Ga": 2.69}, "neighbours": {"Ta": "3 C at 2.17 Å, 3 Ga at 2.82 Å, 3 V at 2.90 Å and 6 Ta at 3.03 Å", "V": "3 C at 2.03 Å, 3 Ga at 2.69 Å, 3 Ta at 2.90 Å and 6 V at 3.03 Å", "Ga": "3 V at 2.69 Å, 3 Ta at 2.82 Å and 6 Ga at 3.03 Å [anticuboctahedron]", "C": "3 V at 2.03 Å and 3 Ta at 2.17 Å [CV₃Ta₃ octahedron, angles 87 to 96°]"}, "lowest_mixture_of_other_formulas": [{"formula": "V2GaC", "space_group": "P6_3/mmc", "share_of_atoms": 0.405, "formation_energy_eV_per_atom": -0.586, "structure_is_from": "the Materials Project"}, {"formula": "Ta3GaC2", "space_group": "P6_3/mmc", "share_of_atoms": 0.393, "formation_energy_eV_per_atom": -0.64, "structure_is_by_analogy": true}, {"formula": "Ta3V2Ga3C", "space_group": "P6_3/mcm", "share_of_atoms": 0.161, "formation_energy_eV_per_atom": -0.511, "structure_is_from": "our own calculations"}, {"formula": "V2Ga5", "space_group": "P4/mbm", "share_of_atoms": 0.042, "formation_energy_eV_per_atom": -0.305, "structure_is_from": "the Materials Project"}], "energy_above_that_mixture_meV_per_atom": 20}, "notes_on_the_results": {"notes": ["Another state ties with parallel spins, which are shown by convention.", "Through its 3 C, Ta shares edges with 3 V, and corners with 6 Ta (Ta–C–Ta 89°) and 3 V. Through its 3 C, V shares edges with 3 Ta, and corners with 3 Ta and 6 V (V–C–V 96°). That count leaves out Ga.", "The magnetic order is undecided, since the lowest states are too close to rank with confidence. DFT often gives a metal weak moments that the real one lacks, so this one's may not be real.", "Its states at the Fermi level have no value with spin–orbit coupling, since the ground state and the further runs with it and without it don't all have the same net moment, which may or may not be the coupling's doing."]}, "run_times": {"relaxation_and_ground_state": ["The learned potential PET-OMat, first guess at the structure, which DFT may not use (8 atoms): 13 s on 4 vCPUs (AMD EPYC).", "r²SCAN single point, 12 runs (8 atoms): from 8 s (432 k-points, light settings) to 33 s (1,024 k-points, spin-polarised) on 4 vCPUs (AMD EPYC), summing to 3.6 min.", "r²SCAN single point, 6 runs (spin-polarised): from 16 s (16 atoms, 288 k-points, light settings) to 66 s (32 atoms, 108 k-points, light settings) on 16 vCPUs (AMD EPYC), summing to 3.8 min.", "r²SCAN relaxation (8 atoms, 432 k-points, 5 steps): 16 s on 4 vCPUs (AMD EPYC).", "r²SCAN relaxation, 4 runs: from 12 s (8 atoms, 1,024 k-points, 5 steps) to 2.1 min (16 atoms, 512 k-points, spin-polarised, 5 steps) on 16 vCPUs (AMD EPYC), summing to 2.9 min.", "r²SCAN single point with band energies (8 atoms, 1,024 k-points, bands at 174 k-points, spin-polarised): 16 s on 16 vCPUs (AMD EPYC).", "r²SCAN single point with density of states, 2 runs (8 atoms, 300 k-points, 2,400-point k-mesh for the density of states, spin-polarised): 14 to 25 s each on 16 vCPUs.", "r²SCAN+SOC single point with density of states (8 atoms, 300 k-points, 2,400-point k-mesh for the density of states): 26 s on 16 vCPUs (AMD EPYC).", "Together these used 2.4 vCPU-hours."]}}